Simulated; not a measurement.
{"material": "amorphous SiO₂/largely crystalline HfO₂ with an oxide layer of 50% La and 50% Mo", "family": "dipole layers between amorphous silica and largely crystalline hafnia", "design": {"dopant": "La", "codopant": "Mo", "share": 50}, "added_cations_1e14_per_cm2": {"La": 3.63, "Mo": 3.63}, "method": "Learned potentials made this structure. NEP89 quenched the two films, and PET-MAD relaxed them, and then, with every mass set to 25 u, melted the middle of the stack at 5000 K, held it at 3200 K for 4.5 ps, cooled it to 1400 K in 9 ps and then to 100 K, and relaxed it. r²SCAN at 500 eV (PAW, Γ point, dipole correction) then relaxed it for up to 12 steps, towards 0.12 eV/Å. Atoms tagged 0 stayed where the potentials put them, and those tagged 2 moved as one body. The undoped stacks' and crystalline oxides' values were calculated beforehand in the DFT code, with the same PAW files. A threshold shift is the vacuum step of a blank, which is the same stack with a layer of HfO₂, less this stack's.", "check_against_measurements": "This method missed its check: for six elements, differences between mean shifts were 0.32 V off, where 0.25 was allowed and predicting no change gives 0.44. That supports a large change's direction, and not its size. The other quantities are unchecked. No measured shift was compared for Mo.", "limits": "There is no silicon channel, gate metal or fixed charge, and the layer was put at the interface by hand. The potentials have no explicit long-range electrostatics. PET-MAD's energies favour large dipoles more than r²SCAN's do, so it probably exaggerates differences between layers. The slab's free faces can set its gap. The melt's height is fixed by an assumed volume for each oxide, which the added thickness mostly repeats.", "note": "This is one small glass. Its step scatters from glass to glass by 0.6 to 1.2 V, depending on the layer, so only the mean of many is a prediction. A state's shares are as the DFT code divides it among the atoms, and another division would give other shares.", "zero_of_the_shifts": "The blank only adds HfO₂ to HfO₂, which should shift nothing, yet its vacuum step lies 0.26 ± 0.05 V from that of the stack with no layer, for an unknown cause. So the zero of these shifts is unsure by about that much, and those from the blank were mostly more negative than the measured ones.", "threshold_shift_of_all_cells_V": {"mean": -0.446, "standard_error": 0.066, "cells": 127, "mean_from_the_stack_with_no_layer": -0.179}, "r2SCAN": {"vacuum_step_hafnia_less_silica_eV": -1.287, "slab_gap_eV": 2.38, "highest_filled_state_shares": {"Si": 0.0, "O": 0.95, "Hf": 0.04, "Mo": 0.0, "La": 0.0}, "lowest_empty_state_shares": {"Si": 0.0, "O": 0.38, "Hf": 0.01, "Mo": 0.58, "La": 0.03}, "threshold_shift_V": -0.805, "largest_force_left_eV_per_angstrom": 0.074, "dopants": {"La": {"effective_coordination_number": 5.62, "oxygen_bond_angstrom": 2.438, "share_of_its_oxygens_on_Si": 0.14, "share_of_its_oxygens_on_Hf": 0.57}, "Mo": {"effective_coordination_number": 4.17, "oxygen_bond_angstrom": 1.802, "share_of_its_oxygens_on_Si": 0.0, "share_of_its_oxygens_on_Hf": 0.47}}, "Si_O_Si_bridges": 48, "oxygens_on_one_Si": 1, "O_O_bonds": 0}, "structure_from_the_learned_potentials": {"cell_angstrom": [10.5, 10.5, 30.0], "elements": "Si O Si Si Si O O O O Si O O Si O O O O O Si O O Si O O Si Si O Si O Si O O O O Si O O Si O Si O O O Si Si O Si Si Si O Si O O O Si O O O O O O O O Si O O O O O Si O O O Hf Hf Hf Hf Hf Hf O Hf O Hf O O O O O Hf Hf O O O O Hf O O O Hf O O O O O Hf O O O O Hf Hf Hf Hf O O O O O O O O Hf O Hf O O O Hf O O O O Hf O O O O Hf O Hf O O Hf O O O O O Mo O O O La O O O La Mo Mo La O O O O O O O O Mo La", "tags": "11110110001110111110001100100110001001000111100100111100011001000011011112122121111121212221122221111212121121221211221111211221112211222222122211111111111111111111111111", "positions_angstrom": [[9.526, 8.788, 11.879], [8.777, 10.257, 11.909], [6.542, 7.723, 11.77], [2.329, 7.298, 9.3], [8.864, 7.868, 6.245], [10.184, 2.11, 11.73], [1.595, 6.09, 10.097], [5.533, 2.681, 6.583], [7.373, 4.471, 5.943], [2.384, 2.802, 8.798], [3.074, 9.623, 12.55], [9.296, 3.995, 10.223], [5.02, 5.01, 11.625], [10.433, 10.126, 8.474], [4.618, 10.118, 10.376], [8.776, 1.206, 9.692], [9.282, 8.052, 10.334], [3.226, 1.677, 9.581], [8.078, 7.51, 9.375], [9.747, 3.645, 5.294], [7.304, 3.575, 8.387], [9.928, 2.061, 5.674], [5.9, 6.26, 12.157], [0.578, 9.341, 11.405], [4.35, 5.27, 8.703], [6.373, 3.944, 7.093], [2.735, 8.448, 10.321], [0.784, 9.171, 7.462], [3.167, 4.187, 8.584], [1.93, 5.702, 11.629], [0.839, 4.541, 11.955], [6.188, 0.344, 5.564], [8.029, 0.079, 7.409], [1.421, 7.861, 8.147], [0.132, 3.446, 10.936], [2.064, 2.247, 7.335], [4.922, 0.519, 7.917], [5.996, 2.137, 11.705], [10.311, 8.581, 6.324], [8.949, 4.845, 6.076], [3.718, 6.763, 8.782], [1.879, 7.169, 12.438], [7.98, 7.875, 12.514], [8.514, 4.535, 8.935], [4.649, 0.927, 9.45], [1.906, 10.106, 6.778], [2.13, 1.106, 6.202], [8.855, 1.242, 11.323], [5.07, 1.144, 6.416], [5.334, 5.141, 7.434], [4.59, 10.026, 11.993], [5.538, 8.806, 12.44], [5.727, 1.946, 10.107], [7.901, 5.913, 9.456], [7.746, 10.481, 5.804], [3.649, 1.097, 5.618], [9.071, 6.394, 5.57], [5.192, 4.962, 10.03], [5.501, 3.593, 12.231], [9.815, 1.931, 7.303], [0.899, 1.515, 5.203], [5.177, 0.959, 12.489], [9.45, 4.824, 7.632], [9.256, 0.728, 8.242], [8.181, 7.773, 7.73], [7.981, 8.925, 5.364], [3.426, 5.182, 11.957], [7.58, 2.036, 11.934], [8.751, 1.072, 5.086], [1.996, 8.729, 11.706], [6.714, 7.999, 10.164], [1.116, 3.084, 9.722], [1.347, 7.569, 17.424], [6.994, 9.126, 24.484], [1.696, 7.469, 19.609], [8.744, 6.542, 23.385], [5.242, 1.29, 23.383], [3.64, 5.097, 20.752], [5.242, 6.539, 23.386], [6.951, 6.122, 19.07], [6.955, 4.915, 20.826], [3.534, 1.358, 19.405], [1.066, 9.674, 17.66], [3.429, 6.508, 19.209], [1.741, 10.421, 24.854], [6.979, 3.5, 19.238], [10.497, 5.133, 22.906], [2.765, 9.274, 18.89], [10.494, 9.129, 24.485], [1.742, 6.54, 23.39], [10.49, 10.382, 22.901], [1.972, 3.768, 17.779], [1.927, 1.113, 17.302], [3.491, 10.378, 22.899], [10.493, 3.876, 24.487], [6.994, 2.403, 23.095], [1.741, 2.727, 24.91], [5.297, 6.223, 21.264], [8.695, 7.54, 19.546], [2.988, 5.45, 16.043], [8.608, 6.306, 21.184], [8.744, 7.978, 24.912], [1.631, 1.059, 21.173], [5.242, 10.419, 24.856], [6.892, 10.017, 20.739], [10.494, 7.659, 23.095], [10.321, 3.342, 19.136], [10.43, 8.702, 19.211], [8.741, 10.419, 24.86], [3.353, 10.266, 20.764], [8.744, 1.291, 23.385], [3.493, 9.126, 24.483], [10.459, 10.092, 20.84], [1.743, 7.98, 24.914], [5.21, 0.974, 21.32], [1.714, 8.942, 21.102], [6.995, 10.376, 22.899], [3.492, 7.652, 23.098], [5.023, 9.121, 20.469], [8.708, 8.998, 21.05], [6.558, 7.077, 16.171], [5.311, 2.32, 19.772], [10.492, 2.41, 23.092], [1.617, 2.19, 19.252], [4.845, 10.342, 16.876], [6.994, 7.653, 23.096], [8.74, 5.168, 24.857], [8.588, 2.274, 19.524], [8.839, 1.043, 21.15], [8.633, 1.73, 17.454], [5.243, 2.727, 24.909], [3.489, 5.126, 22.903], [0.074, 4.692, 20.821], [1.794, 6.198, 21.267], [6.99, 5.127, 22.901], [3.492, 2.404, 23.096], [5.241, 5.168, 24.859], [3.492, 3.875, 24.487], [8.744, 2.727, 24.912], [1.74, 1.292, 23.381], [8.732, 3.76, 21.029], [5.243, 7.978, 24.91], [6.993, 3.874, 24.485], [1.743, 5.17, 24.866], [8.182, 4.557, 16.489], [10.369, 6.419, 15.241], [5.254, 3.693, 21.206], [9.691, 1.829, 14.847], [3.644, 4.218, 17.156], [0.19, 0.674, 19.075], [8.748, 6.859, 17.513], [4.016, 2.658, 16.464], [8.556, 8.018, 14.922], [1.896, 3.737, 20.624], [10.14, 8.438, 13.418], [0.046, 6.103, 19.387], [4.992, 8.228, 18.362], [3.41, 0.58, 16.171], [8.962, 0.792, 15.971], [0.056, 5.247, 17.138], [6.864, 0.99, 19.393], [5.472, 4.938, 17.072], [4.166, 3.974, 18.998], [10.023, 9.771, 16.307], [7.161, 8.766, 19.073], [2.37, 9.533, 15.967], [7.625, 10.41, 15.265], [3.559, 0.994, 14.553], [7.128, 5.741, 17.208], [1.685, 7.503, 14.913]]}, "structure_after_r2SCAN": {"cell_angstrom": [10.5, 10.5, 30.0], "elements": "Si O Si Si Si O O O O Si O O Si O O O O O Si O O Si O O Si Si O Si O Si O O O O Si O O Si O Si O O O Si Si O Si Si Si O Si O O O Si O O O O O O O O Si O O O O O Si O O O Hf Hf Hf Hf Hf Hf O Hf O Hf O O O O O Hf Hf O O O O Hf O O O Hf O O O O O Hf O O O O Hf Hf Hf Hf O O O O O O O O Hf O Hf O O O Hf O O O O Hf O O O O Hf O Hf O O Hf O O O O O Mo O O O La O O O La Mo Mo La O O O O O O O O Mo La", "tags": "11110110001110111110001100100110001001000111100100111100011001000011011112122121111121212221122221111212121121221211221111211221112211222222122211111111111111111111111111", "positions_angstrom": [[9.357, 8.731, 11.933], [8.681, 10.233, 11.926], [6.381, 7.716, 11.632], [2.308, 7.269, 9.309], [8.864, 7.868, 6.245], [10.132, 2.07, 11.739], [1.561, 6.061, 10.098], [5.533, 2.681, 6.583], [7.373, 4.471, 5.943], [2.384, 2.802, 8.798], [3.003, 9.599, 12.557], [9.283, 3.959, 10.208], [4.95, 4.972, 11.603], [10.433, 10.126, 8.474], [4.536, 10.104, 10.37], [8.752, 1.182, 9.695], [9.202, 8.085, 10.332], [3.216, 1.676, 9.579], [8.037, 7.507, 9.353], [9.747, 3.645, 5.294], [7.304, 3.575, 8.387], [9.928, 2.061, 5.674], [5.745, 6.284, 12.11], [0.471, 9.223, 11.626], [4.35, 5.27, 8.703], [6.373, 3.944, 7.093], [2.63, 8.386, 10.396], [0.784, 9.171, 7.462], [3.167, 4.187, 8.584], [1.866, 5.658, 11.635], [0.774, 4.504, 11.966], [6.188, 0.344, 5.564], [8.029, 0.079, 7.409], [1.421, 7.861, 8.147], [0.101, 3.395, 10.937], [2.064, 2.247, 7.335], [4.922, 0.519, 7.917], [5.937, 2.117, 11.727], [10.311, 8.581, 6.324], [8.949, 4.845, 6.076], [3.718, 6.763, 8.782], [1.775, 7.082, 12.517], [7.808, 7.827, 12.38], [8.511, 4.533, 8.933], [4.627, 0.914, 9.449], [1.906, 10.106, 6.778], [2.13, 1.106, 6.202], [8.795, 1.213, 11.331], [5.07, 1.144, 6.416], [5.334, 5.141, 7.434], [4.484, 10.035, 11.991], [5.46, 8.813, 12.391], [5.706, 1.913, 10.126], [7.906, 5.908, 9.474], [7.746, 10.481, 5.804], [3.649, 1.097, 5.618], [9.071, 6.394, 5.57], [5.188, 4.923, 10.02], [5.469, 3.588, 12.243], [9.815, 1.931, 7.303], [0.899, 1.515, 5.203], [5.049, 0.973, 12.504], [9.45, 4.824, 7.632], [9.256, 0.728, 8.242], [8.181, 7.773, 7.73], [7.981, 8.925, 5.364], [3.356, 5.11, 11.908], [7.521, 2.004, 11.953], [8.751, 1.072, 5.086], [1.919, 8.647, 11.805], [6.603, 7.976, 10.042], [1.116, 3.061, 9.74], [0.178, 7.378, 17.391], [5.748, 8.916, 24.46], [0.431, 7.262, 19.609], [7.498, 6.332, 23.362], [3.996, 1.08, 23.359], [2.385, 4.868, 20.754], [3.996, 6.329, 23.363], [5.833, 5.977, 18.993], [5.717, 4.76, 20.767], [2.319, 1.163, 19.41], [-0.028, 9.476, 17.627], [2.127, 6.246, 19.198], [0.495, 10.21, 24.83], [5.728, 3.325, 19.226], [9.251, 4.923, 22.882], [1.592, 9.033, 18.924], [9.247, 8.918, 24.461], [0.496, 6.33, 23.366], [9.244, 10.172, 22.877], [0.824, 3.589, 17.753], [0.847, 0.925, 17.25], [2.245, 10.167, 22.875], [9.247, 3.666, 24.463], [5.748, 2.193, 23.071], [0.494, 2.516, 24.887], [4.053, 6.043, 21.19], [7.475, 7.356, 19.52], [1.768, 5.172, 15.974], [7.377, 6.117, 21.164], [7.498, 7.767, 24.888], [0.405, 0.861, 21.159], [3.996, 10.208, 24.832], [5.684, 9.834, 20.726], [9.248, 7.448, 23.071], [9.113, 3.122, 19.114], [9.225, 8.512, 19.161], [7.495, 10.209, 24.836], [2.126, 10.066, 20.754], [7.498, 1.08, 23.361], [2.247, 8.916, 24.46], [9.248, 9.907, 20.798], [0.497, 7.77, 24.89], [3.976, 0.771, 21.305], [0.467, 8.738, 21.099], [5.749, 10.166, 22.876], [2.246, 7.442, 23.074], [3.81, 8.912, 20.535], [7.502, 8.796, 21.023], [5.7, 6.706, 15.664], [4.086, 2.129, 19.778], [9.246, 2.2, 23.068], [0.428, 2.006, 19.197], [3.768, 10.139, 17.065], [5.748, 7.443, 23.072], [7.494, 4.958, 24.833], [7.335, 2.111, 19.497], [7.629, 0.848, 21.1], [7.403, 1.482, 17.454], [3.997, 2.516, 24.885], [2.243, 4.915, 22.88], [-1.167, 4.489, 20.79], [0.522, 5.991, 21.252], [5.744, 4.917, 22.877], [2.246, 2.193, 23.072], [3.995, 4.958, 24.835], [2.246, 3.665, 24.463], [7.498, 2.517, 24.889], [0.494, 1.082, 23.358], [7.492, 3.575, 20.992], [3.997, 7.767, 24.886], [5.747, 3.664, 24.461], [0.497, 4.959, 24.842], [6.996, 4.29, 16.56], [9.287, 6.236, 15.199], [4.024, 3.501, 21.212], [8.751, 1.879, 15.012], [2.526, 4.074, 17.173], [-0.908, 0.444, 19.009], [7.557, 6.749, 17.416], [3.013, 2.518, 16.561], [7.74, 7.91, 14.804], [0.674, 3.542, 20.595], [9.769, 8.334, 13.534], [-1.208, 5.895, 19.342], [3.792, 7.855, 18.537], [2.405, 0.363, 16.245], [7.93, 0.709, 15.935], [-1.092, 5.036, 17.07], [5.641, 0.817, 19.403], [4.188, 5.152, 17.144], [2.972, 3.797, 19.01], [8.962, 9.668, 16.252], [5.935, 8.594, 19.076], [1.386, 9.31, 15.992], [6.709, 10.381, 15.005], [2.778, 0.784, 14.659], [6.022, 5.639, 17.035], [0.775, 7.236, 14.924]]}, "run_times": ["melt and quench of 2 cells with the learned potential PET-MAD, 64 runs (170 atoms): 2,538 to 6,444 s each on 4 vCPUs (AMD EPYC, Intel Xeon).", "r²SCAN relaxation, 128 runs (170 atoms): 143 to 1,009 s each on 16 vCPUs (AMD EPYC, Intel Xeon).", "HSE06 single point, 4 runs (170 atoms): 505 to 1,265 s each on 16 vCPUs (AMD EPYC, Intel Xeon)."]}